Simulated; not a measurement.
{"formula": "Cs2ZrI2Br4", "space_group": "I4/mmm", "property": "electric field gradients and quadrupole couplings", "method": {"name": "r²SCAN+rVV10", "program": "dft", "known_error": "In our tests on 74 crystals, 83 quadrupole couplings of various elements lay typically 10% from the measured ones, and within 25% four times in five, though small ones can be far off."}, "notes": ["The gradients are for atoms at rest. Vzz is the tensor's principal value of largest size. A coupling is the size of eQVzz/h, for the isotope's tabulated quadrupole moment Q (Stone, IAEA, INDC(NDS)-0833, 2021).", "Spin–orbit coupling is left out, which can move the gradients at and beside I. In our tests it moved some heavy elements' by next to nothing, and Bi's in Bi₂Se₃ by over half.", "The remaining notes are on the crystal's structure and ground state.", "The gap of a halide in r²SCAN+rVV10 is typically 25 to 35% too narrow, by our tests.", "With spin–orbit coupling a gap in r²SCAN+rVV10 is usually too narrow, so it needn't be nearer the real one than the gap without."], "structure": {"cell": {"a": 7.865, "c": 11.05}, "sites": [["Cs", "4d", 0, 0.5, 0.25], ["Zr", "2a", 0, 0, 0], ["I", "4e", 0, 0, 0.2602], ["Br", "8h", 0.2362, 0.2362, 0]], "relaxed_in": "r²SCAN+rVV10", "starting_structure": "a calculated one from the Alexandria database"}, "values": {"sites": {"Cs": {"Vzz_1e21_V_per_m2": 1.39, "asymmetry": 0.0, "isotope": "133Cs", "quadrupole_coupling_size_MHz": 0.115, "highest_NQR_line_MHz": 0.025}, "Zr": {"Vzz_1e21_V_per_m2": 3.73, "asymmetry": 0.0, "isotope": "91Zr", "quadrupole_coupling_size_MHz": 15.9, "highest_NQR_line_MHz": 4.76}, "I": {"Vzz_1e21_V_per_m2": 20.0, "asymmetry": 0.0, "isotope": "127I", "quadrupole_coupling_size_MHz": 333, "highest_NQR_line_MHz": 99.9}, "Br": {"Vzz_1e21_V_per_m2": 10.8, "asymmetry": 0.06, "Vzz_axis": "at right angles to c (towards a neighbouring Zr)", "isotope": "79Br", "quadrupole_coupling_size_MHz": 80.4, "highest_NQR_line_MHz": 40.2}}}, "ground_state": {"method": "r²SCAN+rVV10", "program": "dft", "energy_above_hull_meV_per_atom": 7, "magnetic_order": "none"}, "notes_on_the_results": {"notes": ["Among the atoms of Br, Vzz lies along 2 different directions.", "By Löwdin's projections, Br's p orbital along the axis of Vzz holds 1.72 electrons, and the two across it 1.82 each on average. These counts move charge from anions to cations, so they compare only between sites with like neighbours, and to about 0.03 electron. In our tests an imbalance of under 0.2 electron followed the gradient poorly."]}, "run_times": {"this_property": ["r²SCAN+rVV10 single point with electric field gradients (9 atoms, 5×5×5 k-mesh): 21 s on 4 vCPUs (Intel Xeon).", "r²SCAN+rVV10 single point (9 atoms, 5×5×5 k-mesh): 23 s on 4 vCPUs (Intel Xeon).", "Together these used 2.9 vCPU-minutes."]}}